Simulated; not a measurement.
{"formula": "CoNiZn2", "space_group": "Cmmm", "property": "plasma frequency and Fermi velocity", "method": {"name": "r²SCAN", "program": "The DFT code and BoltzTraP2 26.3.1", "known_error": "In our tests on 28 metals, its plasma frequencies missed the measured ones by 13% in the median and were mostly too high, most of all in the magnets Fe and FeSn, at 1.7 and 2.6 times the measured."}, "notes": ["BoltzTraP2 interpolated the bands from 686 irreducible k-points. The sums over the Fermi surface are at 300 K, without spin–orbit coupling. The plasma frequency is Drude's, unscreened. All electrons are taken to have one mean free path λ, which isn't calculated. Correlations that make electrons heavier are left out.", "These are the figures of the magnetic order that is given, and can change much with that order.", "The remaining notes are on the crystal's structure and ground state.", "r²SCAN puts the magnetic metals Cr, Fe and Co too low in energy beside many of their compounds, so one that has been made can seem unstable, most of all where that element is among its competing phases.", "r²SCAN can give a metal moments that are too large, or that the real one lacks, and can choose the wrong order."], "values": {"plasma_frequency_eV": 5.1, "rms_fermi_velocity_1e5_m_per_s": 6.22, "resistivity_times_mean_free_path_1e-16_ohm_m2": 13.0, "lowest_plasma_frequency_eV": 4.39, "highest_plasma_frequency_eV": 6.15, "resistivity_times_mean_free_path_along_best_axis_1e-16_ohm_m2": 9.59, "resistivity_times_mean_free_path_along_worst_axis_1e-16_ohm_m2": 16.6, "spin_polarisation_of_current_percent": 62}, "structure": {"cell": {"a": 5.248, "b": 7.004, "c": 2.559}, "sites": [["Co", "2a", 0, 0, 0], ["Ni", "2b", 0.5, 0, 0], ["Zn", "4f", 0.25, 0.25, 0.5]], "relaxed_in": "r²SCAN", "starting_structure": "a calculated one from the Alexandria database"}, "ground_state": {"method": "r²SCAN", "program": "dft", "energy_above_hull_meV_per_atom": 76, "magnetic_order": "ferromagnetic"}, "notes_on_the_results": {"notes": ["The plasma frequency is 6.15 eV along b, 4.56 along c and 4.39 along a, with a root mean square of 5.10.", "The resistivity times λ is 9.59 × 10⁻¹⁶ Ω m² along b, 14.9 along c and 16.6 along a, with a harmonic mean of 13.0.", "The mean plasma frequency is 4.59 eV for the majority spin and 2.22 eV for the minority spin, which add in squares. In these sums the two spins have 0.14 and 0.16 states per eV and atom, with root-mean-square velocities of 8.21 and 3.70 × 10⁵ m/s. With one relaxation time, the current's spin polarisation is 62%, in favour of the majority spin.", "The remaining notes are on the crystal's structure and ground state.", "Another structure of this formula, one built by analogy with a form of NiRhZn₂, in space group Fm-3m, lies 6 meV per atom below the crystal."]}, "run_times": {"this_property": ["r²SCAN single point with band energies, 3 runs (4 atoms, 5,120 k-points, spin-polarised): from 16 s (bands at 686 k-points) to 31 s (bands at 320 k-points) on 16 vCPUs (Intel Xeon), summing to 66 s.", "BoltzTraP2, band interpolation and Boltzmann transport, 2 runs (4 atoms, 11 bands): 23 s (250 irreducible k-points) and 31 s (686 irreducible k-points) on 4 vCPUs (AMD EPYC).", "Together these used 21 vCPU-minutes."]}}